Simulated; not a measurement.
{"formula": "Ti2Pd9Au", "space_group": "P4/mmm", "property": "plasma frequency and Fermi velocity", "method": {"name": "r²SCAN", "program": "The DFT code and BoltzTraP2 26.3.1", "known_error": "In our tests on 28 metals, its plasma frequencies missed the measured ones by 13% in the median and were mostly too high, most of all in the magnets Fe and FeSn, at 1.7 and 2.6 times the measured."}, "notes": ["BoltzTraP2 interpolated the bands from 760 irreducible k-points. The sums over the Fermi surface are at 300 K, without spin–orbit coupling. The plasma frequency is Drude's, unscreened. All electrons are taken to have one mean free path λ, which isn't calculated. Correlations that make electrons heavier are left out."], "structure": {"cell": {"a": 3.916, "c": 11.779}, "sites": [["Ti", "2g", 0, 0, 0.3302], ["Pd", "1c", 0.5, 0.5, 0], ["Pd", "2e", 0, 0.5, 0.5], ["Pd", "2h", 0.5, 0.5, 0.3385], ["Pd", "4i", 0, 0.5, 0.1771], ["Au", "1a", 0, 0, 0]], "relaxed_in": "r²SCAN", "starting_structure": "a calculated one from the Alexandria database"}, "values": {"plasma_frequency_eV": 3.75, "rms_fermi_velocity_1e5_m_per_s": 4.03, "resistivity_times_mean_free_path_1e-16_ohm_m2": 17.0, "lowest_plasma_frequency_eV": 2.28, "highest_plasma_frequency_eV": 4.3, "resistivity_times_mean_free_path_along_best_axis_1e-16_ohm_m2": 13.6, "resistivity_times_mean_free_path_along_worst_axis_1e-16_ohm_m2": 33.8}, "ground_state": {"method": "r²SCAN", "program": "dft", "energy_above_hull_meV_per_atom": 0, "magnetic_order": "none"}, "notes_on_the_results": {"notes": ["The plasma frequency is 4.30 eV in the ab plane and 2.28 along c, with a root mean square of 3.75. On their own k-mesh, these sums have 0.50 states per eV and atom at the Fermi level.", "The resistivity times λ is 13.6 × 10⁻¹⁶ Ω m² in the ab plane and 33.8 along c, with a harmonic mean of 17.0."]}, "run_times": {"this_property": ["r²SCAN single point with band energies (12 atoms, 256 k-points, bands at 56 k-points): 23 s on 4 vCPUs (AMD EPYC).", "r²SCAN single point with band energies, 6 runs (12 atoms, 256 k-points): from 12 s (bands at 126 k-points) to 26 s (bands at 760 k-points) on 16 vCPUs (AMD EPYC), summing to 2.0 min.", "BoltzTraP2, band interpolation and Boltzmann transport, 4 runs (12 atoms): from 4 s (8 bands, 56 irreducible k-points) to 7 s (9 bands, 760 irreducible k-points) on 4 vCPUs (AMD EPYC), summing to 20 s.", "Together these used 35 vCPU-minutes."]}}